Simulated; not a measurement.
{"formula": "Tl2Np2TiS6", "space_group": "C2/m", "property": "relaxed structure and formation energy", "method": {"name": "r²SCAN+rVV10", "program": "dft", "known_error": "On compounds of Pa to Cm in our tests, with or without rVV10, it missed over 50 measured formation enthalpies by 0.07 to 0.08 eV per atom and 147 volumes by 2.2% on average."}, "notes": ["A learned potential took the relaxation's first steps, and DFT finished it. No distortion of lower symmetry was looked for, except any that an order of spins or orbitals brings, so the crystal may be unstable against one.", "The values with spin–orbit coupling rest on a further run, with no atom moved and the spins started along c. All the others leave it out. With Pa to Cm we haven't tested the coupling's effect on the formation energy against measurement, and it can differ much between functionals and between programs.", "The hull is built from a list of measured and predicted phases of these elements, in the same method. Most of those were relaxed by a learned potential and then loosely by DFT, which in a few left the potential's cell as it was.", "In our tests the cohesive energies of 22 transition metals missed by 0.4 eV per atom on average, and a compound carries its elements' errors in proportion.", "In our tests the cohesive energies of Th to Cm missed by up to 1 eV per atom.", "Without spin–orbit coupling, which lowers free atoms of Tl, Pb, Bi and Po, the cohesive energy is too high.", "A label such as S1 counts that element's sites, in the structure's order.", "Our list of phases has no other structure of this formula, so none was compared.", "A partly filled 5f shell has several states in r²SCAN, and a calculation can end in one that is up to 0.1 eV per atom above the lowest, with another gap and another ranking of the magnetic orders.", "The moments on neptunium are the spins alone, without the orbital moment, which opposes the spin and is usually as large or larger. The real moments on neptunium, and their order, may be quite different, or they may vanish.", "Neptunium has no stable isotope, so this crystal is radioactive.", "r²SCAN+rVV10 can give a metal moments that are too large, or that the real one lacks, and can choose the wrong order."], "caution": "Some of these results are doubtful; see the notes after them.", "structure": {"cell": {"a": 6.779, "b": 11.617, "c": 7.734, "beta": 107.51}, "sites": [["Tl", "4g", 0, 0.1726, 0], ["Np", "4h", 0, 0.3337, 0.5], ["Ti", "2c", 0, 0, 0.5], ["S", "4i", 0.2326, 0, 0.3033], ["S", "8j", 0.2197, 0.1514, 0.6937]], "relaxed_in": "r²SCAN+rVV10", "before_relaxation": {"source": "a calculated one from the Alexandria database", "space_group": "C2/m", "cell": {"a": 6.681, "b": 11.477, "c": 7.936, "beta": 106.61}, "sites": [["Tl", "4g", 0, 0.1705, 0], ["Np", "4h", 0, 0.3336, 0.5], ["Ti", "2c", 0, 0, 0.5], ["S", "4i", 0.2436, 0, 0.3091], ["S", "8j", 0.2215, 0.1562, 0.6894]]}}, "values": {"formation_energy_eV_per_atom": -1.461, "energy_above_hull_meV_per_atom": 68, "cohesive_energy_eV_per_atom": 4.91, "band_gap_eV": 0.0, "states_at_fermi_level_per_eV_per_atom": 0.06, "unenhanced_sommerfeld_coefficient_mJ_per_K2_per_mol_of_atoms": 0.13, "density_g_per_cm3": 6.42, "volume_Å3_per_atom": 26.4, "magnetic_order": "ferromagnetic", "kind_of_order_is_decided_in_this_method": true, "net_moment_μB_per_formula_unit": 8.0, "formation_energy_with_spin_orbit_eV_per_atom": -1.399, "band_gap_with_spin_orbit_eV": 0.0, "states_at_fermi_level_with_spin_orbit_per_eV_per_atom": 0.16, "dimensions_of_bonding": 3, "is_polar": false, "nearest_neighbours_Å": {"Ti–S": 2.49, "Np–S": 2.76, "Tl–S": 3.13}, "neighbours": {"Tl": "6 S (2 at 3.13, 2 at 3.16 and 2 at 3.27 Å)", "Np": "6 S (4 at 2.76 and 2 at 2.77 Å) [NpS₆ octahedron, angles 79 to 96°]", "Ti": "6 S (4 at 2.49 and 2 at 2.50 Å) [TiS₆ octahedron]", "S1": "1 Ti at 2.50 Å, 2 Np at 2.77 Å and 2 Tl at 3.13 Å", "S2": "1 Ti at 2.49 Å, 2 Np at 2.76 Å and 2 Tl at 3.16 and 3.27 Å"}, "shortest_distances_of_other_pairs_Å": {"Tl–Tl": 3.84, "Np–Np": 3.86, "Np–Ti": 3.88}, "lowest_mixture_of_other_formulas": [{"formula": "Np3S5", "space_group": "Pnma", "share_of_atoms": 0.485, "formation_energy_eV_per_atom": -2.07, "structure_is_from": "the Materials Project"}, {"formula": "Tl4TiS4", "space_group": "P2_1/c", "share_of_atoms": 0.273, "formation_energy_eV_per_atom": -0.832, "structure_is_from": "the Materials Project"}, {"formula": "TlTiS2", "space_group": "P-3m1", "share_of_atoms": 0.242, "formation_energy_eV_per_atom": -1.232, "structure_is_from": "Alexandria"}], "energy_above_that_mixture_meV_per_atom": 68}, "notes_on_the_results": {"notes": ["The states at the Fermi level are averaged over about 0.1 eV. Its bands overlap so little that this average may be what gives it most of them, so they and the Sommerfeld coefficient are only rough.", "Through its 6 S, Tl shares edges with 3 Tl, 4 Np and 2 Ti, and corners with 4 Np and 2 Ti. Through its 6 S, Np shares edges with 4 Tl, 3 Np and 3 Ti, and corners with 4 Tl. Through its 6 S, Ti shares edges with 4 Tl and 6 Np, and corners with 4 Tl.", "The formation energy is relative to hcp Tl, α-Np, ω-Ti (lower in r²SCAN+rVV10 than its usual form) and orthorhombic S₈.", "The gap depends on the magnetic order: on the k-points of the final runs in r²SCAN+rVV10, an order with opposed spins at +8.2 meV per Np or Ti atom has a gap of about 0.6 eV, where the given order has none.", "Any gap is under 0.05 eV, as the valence and conduction bands touch or nearly do. They are at most 0.02 eV apart. r²SCAN puts the filled 5f levels of neptunium too high and the empty ones too low, which can close a gap, and then makes its magnetic order unreliable.", "With spin–orbit coupling it has no gap, as the valence and conduction bands, of both spins together, overlap by at least 0.16 eV.", "Its bands, in r²SCAN+rVV10, touch or overlap only slightly, and that functional can close a real gap."]}, "run_times": {"relaxation_and_ground_state": ["The learned potential PET-OMat, first guess at the structure, which DFT may not use (11 atoms): 8 s on 4 vCPUs (AMD EPYC).", "r²SCAN+rVV10 single point (11 atoms, 32 k-points, spin-polarised): 2.8 min on 4 vCPUs (Intel Xeon).", "r²SCAN+rVV10 single point, 16 runs (spin-polarised, light settings): from 42 s (11 atoms, 108 k-points) to 12 min (22 atoms, 72 k-points) on 16 vCPUs (Intel Xeon), summing to 52 min.", "r²SCAN+rVV10 relaxation, 6 runs (spin-polarised): from 8.2 min (11 atoms, 180 k-points, 10 steps) to 23 min (44 atoms, 128 k-points, 2 steps) on 16 vCPUs (Intel Xeon), summing to 82 min.", "r²SCAN+rVV10 single point with band energies, 3 runs (11 atoms, 8×8×8 k-mesh, spin-polarised): from 4.8 min (bands at 21 k-points) to 9.5 min (bands at 28 k-points) on 16 vCPUs (Intel Xeon), summing to 20 min.", "r²SCAN+rVV10 single point with density of states (11 atoms, 63 k-points, 504-point k-mesh for the density of states, spin-polarised): 2.2 min on 16 vCPUs (Intel Xeon).", "r²SCAN+rVV10+SOC single point with density of states (11 atoms, 63 k-points, 504-point k-mesh for the density of states): 5.2 min on 16 vCPUs (Intel Xeon).", "r²SCAN+rVV10+SOC single point with band energies (11 atoms, 63 k-points, bands at 16 k-points): 6.3 min on 16 vCPUs (Intel Xeon).", "Together these used 45 vCPU-hours."]}}